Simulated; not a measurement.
{"formula": "C2H3KN10O3", "space_group": "P2_1/c", "property": "relaxed structure and formation energy", "method": {"name": "r²SCAN+rVV10", "program": "dft", "known_error": "On molecular and organic crystals with hydrogen in our tests, none with a Hubbard U, it put 14 formation energies 0.1 eV per atom below their measured enthalpies, and made volumes 5% too small, on average. Its competing phases and elements may have used any of our builds. Put on one zero, their energies agreed within 0.13 meV per atom in nine of ten, but about one magnetic run in fifty ended in another state."}, "notes": ["The hull is built from a list of measured and predicted phases of these elements, in the same method. Most of those were relaxed by a learned potential and then loosely by DFT, which in a few left the potential's cell as it was.", "An organic compound can lie far above the hull and still keep, since its bonds change only over high barriers.", "The groups are judged by their atoms' distances, and leave out bonds to metals.", "A label such as C1 counts that element's sites, in the structure's order.", "The formation energy is relative to bcc K, graphite, O₂ molecules, N₂ molecules and H₂ molecules.", "Our list of phases has no other structure of this formula, so none was compared.", "The gap in r²SCAN+rVV10 is typically 20 to 30% too narrow, by our tests."], "structure": {"cell": {"a": 6.187, "b": 18.073, "c": 7.691, "beta": 97.17}, "sites": [["K", "4e", 0.1898, 0.0024, 0.2016], ["C", "4e", 0.1032, 0.1769, 0.4214], ["C", "4e", 0.3558, 0.2347, 0.7939], ["O", "4e", 0.0933, 0.6076, 0.459], ["O", "4e", 0.2778, 0.0522, 0.8688], ["O", "4e", 0.4969, 0.6055, 0.7857], ["N", "4e", 0.0321, 0.7238, 0.0154], ["N", "4e", 0.0628, 0.1057, 0.456], ["N", "4e", 0.105, 0.6076, 0.9551], ["N", "4e", 0.1573, 0.6773, 0.94], ["N", "4e", 0.2615, 0.1731, 0.8465], ["N", "4e", 0.2741, 0.1972, 0.3309], ["N", "4e", 0.3536, 0.1087, 0.8075], ["N", "4e", 0.3995, 0.1436, 0.27], ["N", "4e", 0.4527, 0.6773, 0.3006], ["N", "4e", 0.4714, 0.7486, 0.7904], ["H", "4e", 0.0162, 0.6465, 0.5129], ["H", "4e", 0.2125, 0.6319, 0.4105], ["H", "4e", 0.2875, 0.6968, 0.8736]], "relaxed_in": "r²SCAN+rVV10", "before_relaxation": {"source": "a measured one from the Crystallography Open Database", "space_group": "P2_1/c", "cell": {"a": 6.324, "b": 18.197, "c": 7.765, "beta": 95.54}, "sites": [["K", "4e", 0.1919, 0.0029, 0.203], ["C", "4e", 0.1075, 0.1779, 0.4259], ["C", "4e", 0.3631, 0.2348, 0.7974], ["O", "4e", 0.0867, 0.6052, 0.4584], ["O", "4e", 0.2883, 0.0529, 0.8697], ["O", "4e", 0.4862, 0.6072, 0.7797], ["N", "4e", 0.0236, 0.725, 0.0106], ["N", "4e", 0.0697, 0.1071, 0.4584], ["N", "4e", 0.0987, 0.6091, 0.9513], ["N", "4e", 0.1485, 0.6782, 0.9363], ["N", "4e", 0.2683, 0.1733, 0.8497], ["N", "4e", 0.2791, 0.198, 0.3336], ["N", "4e", 0.3633, 0.1098, 0.8109], ["N", "4e", 0.402, 0.1437, 0.2739], ["N", "4e", 0.4495, 0.6764, 0.2977], ["N", "4e", 0.4666, 0.7488, 0.7874], ["H", "4e", 0.015, 0.647, 0.496], ["H", "4e", 0.193, 0.622, 0.403], ["H", "4e", 0.248, 0.701, 0.886]]}}, "values": {"formation_energy_eV_per_atom": -0.156, "energy_above_hull_meV_per_atom": 454, "cohesive_energy_eV_per_atom": 4.36, "band_gap_eV": 3.43, "gap_is_direct": false, "least_direct_gap_eV": 3.49, "density_g_per_cm3": 1.98, "volume_Å3_per_atom": 11.23, "magnetic_order": "none", "covalent_groups_of_non_metals_per_formula_unit": {"C2HN10O2": 1, "H2O": 1}, "dimensions_of_bonding": 3, "is_polar": false, "nearest_neighbours_Å": {"O–H": 0.97, "N–H": 1.07, "O–N": 1.24, "N–N": 1.28, "C–N": 1.33, "K–O": 2.74}, "neighbours": {"K": "5 O at 2.74 to 3.04 Å and 3 N at 2.88 Å [1 more N at 3.47 Å]", "C1 and C2": "3 N at 1.33 to 1.39 Å", "O1": "2 H at 0.97 Å (106° apart) and 2 K at 2.74 and 2.77 Å (K–O–K 83°)", "O2": "1 N at 1.24 Å and 2 K at 2.83 and 3.04 Å", "O3": "1 N at 1.24 Å and 1 K at 2.74 Å", "N1, N5 and N10": "1 N at 1.33 to 1.35 Å and 1 C at 1.33 to 1.34 Å (N–N–C 101 to 116°)", "N2": "1 N at 1.31 Å, 1 C at 1.34 Å (N–N–C 105°) and 1 K at 2.88 Å", "N3 and N8": "2 N at 1.28 to 1.36 Å (106 to 107° apart) and 1 K at 2.88 Å", "N4": "1 H at 1.07 Å and 2 N at 1.31 and 1.33 Å (N–N–N 114°)", "N6": "1 N at 1.36 Å and 2 C at 1.37 and 1.39 Å", "N7": "2 O at 1.24 Å and 1 N at 1.35 Å", "N9": "2 N at 1.28 and 1.35 Å (112° apart)", "H1": "1 O at 0.97 Å, facing 1 N at 2.20 Å (O–H···N 146°)", "H2": "1 O at 0.97 Å, facing 1 N at 1.98 Å (O–H···N 177°)", "H3": "1 N at 1.07 Å, facing 1 N at 1.66 Å (N–H···N 165°)"}, "shortest_distances_of_other_pairs_Å": {"K–K": 3.65}, "lowest_mixture_of_other_formulas": [{"formula": "N2", "space_group": "P4_2/mnm", "share_of_atoms": 0.447, "formation_energy_eV_per_atom": -0.047, "structure_is_from": "the Materials Project"}, {"formula": "NH4CH2O2N", "space_group": "Ibam", "share_of_atoms": 0.217, "formation_energy_eV_per_atom": -0.731, "structure_is_from": "the Materials Project"}, {"formula": "KHCO3", "space_group": "P-1", "share_of_atoms": 0.158, "formation_energy_eV_per_atom": -1.664, "structure_is_from": "the Materials Project"}, {"formula": "K2C3O3N3H", "space_group": "Cmcm", "share_of_atoms": 0.158, "formation_energy_eV_per_atom": -1.063}, {"formula": "C", "share_of_atoms": 0.02}], "energy_above_that_mixture_meV_per_atom": 454}, "measured": ["Measured at 170 K: a = 6.324 Å, b = 18.197 Å, c = 7.765 Å and β = 95.54° (Wang et al., J. Mater. Chem. A, 2017; COD 7236629). The relaxed volume is 4.1% smaller. In the measured cell, the relaxed fractional coordinates put every atom but H within 0.09 Å of its measured place, and every H within 0.29 Å. A measured place of H is often rough, above all where it was found with X-rays, which hardly see H and put it too near the atom that it is bonded to.", "Measured: volume 11.70 Å³/atom (170 K, diffraction)."], "notes_on_the_results": {"notes": ["DFT reaches this structure both by itself and after a learned potential has taken the relaxation's first steps. No distortion of lower symmetry was looked for, except any that an order of spins or orbitals brings, so the crystal may be unstable against one.", "No moments survive from a start with parallel spins.", "The band gap is indirect, from the zone-boundary point k = (0.5, 0, 0) to Γ. The least direct gap lies at a point near k = (0.39, 0, −0.11). Here k is in the reciprocal axes of the conventional cell."]}, "run_times": {"relaxation_and_ground_state": ["The learned potential PET-MAD, first guess at the structure, which DFT may not use (76 atoms): 36 s on 4 vCPUs (Intel Xeon).", "r²SCAN+rVV10 single point, 3 runs (76 atoms): from 18 s (12 k-points, spin-polarised) to 25 s (42 k-points) on 16 vCPUs (AMD EPYC), summing to 61 s.", "r²SCAN+rVV10 relaxation, 2 runs (76 atoms): 32 s (8 k-points, 12 steps) and 49 s (12 k-points, 13 steps) on 16 vCPUs (AMD EPYC).", "r²SCAN+rVV10 single point with band energies, 2 runs (76 atoms, 12 k-points): 18 s (bands at 21 k-points) and 29 s (bands at 41 k-points) on 16 vCPUs (AMD EPYC).", "Together these used 53 vCPU-minutes."]}}